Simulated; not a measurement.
{"formula": "C10H22Cl4Cu2N2", "space_group": "P2_1/c", "property": "effective masses", "method": {"name": "r²SCAN+rVV10 without spin–orbit coupling or phonons, as the bare bands' conductivity masses, averaged over each edge's carriers at 300 K", "program": "The DFT code and BoltzTraP2 26.3.1", "known_error": "We have no test on bands as narrow as its holes', whose masses depend strongly on the functional, and whose real carriers often hop as small polarons, while in our tests the electrons' masses of 12 semiconductors were 8% off HSE06's."}, "notes": ["A carrier's mass is the harmonic mean over directions.", "The distance to the next band is the least at one k-point, among the states within 0.1 eV of the edge.", "Values are capped at 50 mₑ. A heavier mass is only rough, and the interpolation's noise can make it far too light.", "Coordinates of k are in the reciprocal axes of the conventional cell.", "The remaining notes are on the crystal's structure and ground state.", "r²SCAN binds monovalent Cu in halides too weakly against divalent Cu and the metal, by 0.3 to 0.5 eV for each Cu atom in our tests against measurement. So it makes the real CuCl, CuBr and CuI unstable, and halides with less Cu too stable.", "r²SCAN+rVV10 puts Cu's and Ag's filled d levels too high, so such a compound's gap is typically 0.6 to 1.1 eV too narrow, and can close."], "values": {"electron_mass_mₑ": 1.7, "electron_masses_by_direction_mₑ": {"along b": 1.4, "at 8° from the normal to the bc plane": 1.4, "at 8° from c": 3.5}, "electron_density_of_states_mass_mₑ": 1.9, "effective_density_of_conduction_states_at_300_K_per_cm3": 6.6e+19, "conduction_bottom_at": "Γ", "distance_to_the_next_conduction_band_eV": 0.01, "hole_mass_mₑ": 14, "hole_masses_by_direction_mₑ": {"along c": 4.6, "along b": "over 50", "normal to the bc plane": "over 50"}, "hole_density_of_states_mass_mₑ": 13, "effective_density_of_valence_states_at_300_K_per_cm3": 1.2e+21, "valence_top_at": "zone-boundary point k = (0.5, 0, 0)", "distance_to_the_next_valence_band_eV": 0.0}, "structure": {"cell": {"a": 8.453, "b": 15.594, "c": 5.835, "beta": 99.29}, "sites": [["N", "4e", 0.1655, 0.1334, 0.2425], ["H", "4e", 0.0245, 0.024, 0.254], ["H", "4e", 0.093, 0.1591, 0.0999], ["H", "4e", 0.1256, 0.1564, 0.3899], ["H", "4e", 0.1682, 0.0175, 0.0641], ["H", "4e", 0.2394, 0.0131, 0.5956], ["H", "4e", 0.249, 0.573, 0.9037], ["H", "4e", 0.3328, 0.2324, 0.2552], ["H", "4e", 0.3619, 0.146, 0.0688], ["H", "4e", 0.4219, 0.1394, 0.6011], ["H", "4e", 0.4322, 0.6446, 0.0819], ["H", "4e", 0.4648, 0.0045, 0.2361], ["Cu", "4e", 0.1879, 0.7334, 0.7388], ["C", "4e", 0.1481, 0.0382, 0.2359], ["C", "4e", 0.2668, 0.504, 0.9239], ["C", "4e", 0.3331, 0.1628, 0.2392], ["C", "4e", 0.4389, 0.0226, 0.4089], ["C", "4e", 0.4486, 0.1202, 0.4304], ["Cl", "4e", 0.0473, 0.168, 0.7154], ["Cl", "4e", 0.2851, 0.6588, 0.4607]], "relaxed_in": "r²SCAN+rVV10", "starting_structure": "a measured one from the Crystallography Open Database"}, "ground_state": {"method": "r²SCAN+rVV10", "program": "dft", "energy_above_hull_meV_per_atom": 69, "magnetic_order": "none"}, "notes_on_the_results": {"notes": ["The valence band comes within 0.02 eV of its top at Γ too.", "Holes, whose edge lies at the zone-boundary point k = (0.5, 0, 0): 4.59 mₑ along c, 300 along b and 4400 normal to the bc plane, with a harmonic mean of 13.5. Their band comes within 0.02 eV of that edge at Γ, where the gap counts as direct. Their density-of-states mass, with all bands and valleys, is 13.1 mₑ. At the edge's own wavevector, the next band lies 0.01 eV lower. Among the states within 0.1 eV of the edge, that vertical distance falls to zero."]}, "run_times": {"this_property": ["r²SCAN+rVV10 single point with band energies, 6 runs (80 atoms, 12 k-points): from 25 s (bands at 32 k-points) to 1.7 min (bands at 320 k-points) on 16 vCPUs (AMD EPYC), summing to 6.8 min.", "BoltzTraP2, band interpolation and Boltzmann transport (80 atoms, 10 bands, 555 irreducible k-points): 12 s on 4 vCPUs (Intel Xeon).", "Together these used 1.8 vCPU-hours."]}}